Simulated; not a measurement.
{"formula": "MgIn3", "space_group": "P4/mmm", "property": "electric field gradients and quadrupole couplings", "method": {"name": "r²SCAN", "program": "dft", "known_error": "In our tests on 74 crystals, 83 quadrupole couplings of various elements lay typically 10% from the measured ones, and within 25% four times in five, though small ones can be far off."}, "notes": ["Spin–orbit coupling is left out, which can move the gradients at and beside In. In our tests it moved some heavy elements' by next to nothing, and Bi's in Bi₂Se₃ by over half."], "caution": "Some of these results are doubtful; see the notes after them.", "values": {"sites": null}, "structure": {"cell": {"a": 3.319, "c": 8.905}, "sites": [["Mg", "1a", 0, 0, 0], ["In", "1b", 0, 0, 0.5], ["In", "2h", 0.5, 0.5, 0.2345]], "relaxed_in": "r²SCAN", "starting_structure": "a calculated one from the Alexandria database"}, "ground_state": {"method": "r²SCAN", "program": "dft", "energy_above_hull_meV_per_atom": 30, "magnetic_order": "none"}, "notes_on_the_results": {"notes": ["The gradients are for atoms at rest. Vzz is the tensor's principal value of largest size, in 10²¹ V/m², and η its asymmetry. C_Q is the size of eQVzz/h, for ¹¹⁵In, which has spin 9/2 and Q = +772 mb (Stone, IAEA, INDC(NDS)-0833, 2021). A site's number counts its element's sites in the structure's order. None is given as a value, since a gradient at In didn't settle.", "The gradient at In1 didn't settle, since its Vzz of about +0.18 changes by 0.05 on a coarser mesh of k-points.", "At In2, Vzz = −0.60 along c and η = 0, so ¹¹⁵In has C_Q = 11.3 MHz and its highest NQR line at 1.88 MHz.", "By Löwdin's projections, In2's p orbital along the axis of Vzz holds 0.80 electrons, and the two across it 0.72 each on average. These counts move charge from anions to cations, so they compare only between sites with like neighbours, and to about 0.03 electron. In our tests an imbalance of under 0.2 electron followed the gradient poorly.", "Vzz at other sites: Mg +0.14.", "At another element's site that isn't called unsure, a coarser mesh of k-points may change the gradient by up to a quarter, or by 0.04 × 10²¹ V/m² where it is small.", "The remaining notes are on the crystal's structure and ground state.", "Another structure of this formula, one from the Materials Project in space group Pm-3m, lies 15 meV per atom below the crystal."]}, "run_times": {"this_property": ["r²SCAN single point with electric field gradients (4 atoms, 10,368 k-points): 13 s on 16 vCPUs (AMD EPYC).", "r²SCAN single point with electric field gradients (4 atoms, 3,888 k-points): 21 s on 4 vCPUs (AMD EPYC).", "r²SCAN single point (4 atoms, 2,000 k-points): 14 s on 4 vCPUs (AMD EPYC).", "Together these used 5.8 vCPU-minutes."]}}